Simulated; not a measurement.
{"formula": "ZrSnPo", "space_group": "P4/nmm", "property": "Mössbauer parameters", "of": {"nucleus": "119Sn"}, "method": {"name": "r²SCAN+rVV10", "program": "dft", "known_error": "In our tests its isomer shifts missed 27 measured ones by 0.12 mm/s on average, and its splittings were typically a quarter off, and too large for tin(II)."}, "notes": ["The parameters are for atoms at rest. Velocities are for the γ ray of 23.87 keV. The splitting has the sign of eQVzz, for the excited level's tabulated quadrupole moment Q of −132 mb (Stone, IAEA, INDC(NDS)-0833, 2021).", "The isomer shift is against CaSnO₃ or SnO₂, from the density at the nucleus by a straight line that is fitted to the measured shifts of 27 sites. How well it ranks similar crystals hasn't been tested.", "Spin–orbit coupling is left out, which can move the gradients at and beside Sn and Po. In our tests it moved some heavy elements' by next to nothing, and Bi's in Bi₂Se₃ by over half.", "The remaining notes are on the crystal's structure and ground state.", "Nearly all the compounds of Po from which the hull is built are copies of like elements' compounds, so a missing competing phase is likelier than usual."], "structure": {"origin_choice": 2, "cell": {"a": 4.137, "c": 8.942}, "sites": [["Zr", "2c", 0.25, 0.25, 0.2548], ["Sn", "2a", 0.75, 0.25, 0], ["Po", "2c", 0.25, 0.25, 0.6208]], "relaxed_in": "r²SCAN+rVV10", "starting_structure": "a guess, made by putting other elements into another crystal's structure, with its cell estimated from like compounds, by learned potentials and a fit to DFT's volumes"}, "values": {"sites": {"Sn": {"isomer_shift_mm_per_s": 1.86, "quadrupole_splitting_mm_per_s": 1.64, "Vzz_1e21_V_per_m2": -19.8, "asymmetry": 0, "Vzz_axis": "along c"}}}, "ground_state": {"method": "r²SCAN+rVV10", "program": "dft", "energy_above_hull_meV_per_atom": 0, "magnetic_order": "none"}, "notes_on_the_results": {"notes": ["By Löwdin's projections, Sn's valence shell holds 1.34 s and 2.84 p electrons, of which the p orbital along the axis of Vzz holds 1.16 electrons, and the two across it 0.84 each on average. These counts move charge from anions to cations, so they compare only between sites with like neighbours, and to about 0.03 electron. In our tests such counts followed large changes of a gradient, but not always those of about 10%. In a few test crystals an s electron was worth about +3.6 mm/s of shift, and a p electron −0.4."]}, "run_times": {"this_property": ["r²SCAN+rVV10 single point with electric field gradients (6 atoms, 2,700 k-points): 15 s on 16 vCPUs (Intel Xeon).", "r²SCAN+rVV10 single point with electric field gradients (6 atoms, 1,210 k-points): 47 s on 4 vCPUs (Intel Xeon).", "r²SCAN+rVV10 single point (6 atoms, 576 k-points): 38 s on 4 vCPUs (Intel Xeon).", "Together these used 9.7 vCPU-minutes."]}}